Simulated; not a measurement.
{"formula": "RbKNaBP2", "space_group": "C2/m", "property": "effective masses", "method": {"name": "r²SCAN+rVV10 without spin–orbit coupling or phonons, as the bare bands' conductivity masses, averaged over each edge's carriers at 300 K", "program": "The DFT code and BoltzTraP2 26.3.1", "known_error": "In our tests against HSE06 with spin–orbit coupling, r²SCAN's mean masses were 8% off for the electrons of 12 semiconductors and 13% off for the holes of nine, which were mostly too light."}, "notes": ["A carrier's mass is the harmonic mean over directions.", "The distance to the next band is the least at one k-point, among the states within 0.1 eV of the edge.", "Coordinates of k are in the reciprocal axes of the conventional cell.", "The remaining notes are on the crystal's structure and ground state.", "The gap in r²SCAN+rVV10 is typically 20 to 30% too narrow, by our tests."], "values": {"electron_mass_mₑ": 1.3, "electron_masses_by_direction_mₑ": {"at 4° from a": 0.59, "along b": 1.8, "at 4° from the normal to the ab plane": 7.8}, "electron_density_of_states_mass_mₑ": 3.3, "effective_density_of_conduction_states_at_300_K_per_cm3": 1.5e+20, "conduction_bottom_at": "zone-boundary point k = (0.5, 0.5, 0)", "distance_to_the_next_conduction_band_eV": 0.35, "hole_mass_mₑ": 2.1, "hole_masses_by_direction_mₑ": {"along b": 1.0, "at 20° from c": 3.3, "at 20° from the normal to the bc plane": 8.5}, "hole_density_of_states_mass_mₑ": 2.6, "effective_density_of_valence_states_at_300_K_per_cm3": 1e+20, "valence_top_at": "zone-boundary point k = (1, 0, 0)", "distance_to_the_next_valence_band_eV": 0.06}, "structure": {"cell": {"a": 12.359, "b": 5.107, "c": 11.947, "beta": 119.1}, "sites": [["Rb", "4i", 0.1635, 0, 0.6818], ["K", "4i", 0.4167, 0, 0.0927], ["Na", "4i", 0.1649, 0, 0.3671], ["B", "2a", 0, 0, 0], ["B", "2d", 0, 0.5, 0.5], ["P", "4i", 0.1571, 0, 0.1218], ["P", "4i", 0.4185, 0, 0.5877]], "relaxed_in": "r²SCAN+rVV10", "starting_structure": "a calculated one from the Open Quantum Materials Database"}, "ground_state": {"method": "r²SCAN+rVV10", "program": "dft", "energy_above_hull_meV_per_atom": 0, "magnetic_order": "none"}, "run_times": {"this_property": ["r²SCAN+rVV10 single point with band energies, 5 runs (12 atoms, 30 k-points): from 7 s (bands at 267 k-points) to 26 s (bands at 293 k-points) on 16 vCPUs, summing to 74 s.", "BoltzTraP2, band interpolation and Boltzmann transport (12 atoms, 6 bands, 571 irreducible k-points): 6 s on 4 vCPUs (AMD EPYC).", "Together these used 20 vCPU-minutes."]}}